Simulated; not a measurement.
{"formula": "Y3ScO6", "space_group": "Ia-3", "property": "point defect", "of": {"defect": "Cl on O's site"}, "method": {"name": "HSE06 supercell at one k-point, with the atoms held where r²SCAN left them after a search in PBEsol, and corrected for its size", "program": "VASP 6.6.1, with our DFT code for the band gap and the permittivities, and pydefect 0.10.1 for the correction", "known_error": "Twenty donors' levels were 0.13 eV from measured ones on average, but the eight deeper than 0.1 eV were 0.3 off and the worst 1.2."}, "notes": ["Charges from +1 to −1 were calculated, in a supercell of 80 atoms whose images lie 10.4 Å apart. There, at one mean-value k-point, away from Γ, VASP relaxed eleven defect structures with PBEsol, and then, with r²SCAN, the best at each charge that the defect held. A relaxation stops, often at its first step in the second functional, once it is predicted to gain under 4 meV more in the first or 8 meV in the second, and that gain is counted. One that runs out of steps may have up to 50 meV left. The size correction (after Kumagai and Oba) uses a static permittivity of 14.5.", "Only the nearest neighbours are listed, so longer bonds may be left out.", "The remaining notes are on the crystal's structure and ground state.", "The gap in r²SCAN is typically 20 to 30% too narrow, by our tests."], "caution": "Some of these results are doubtful; see the notes after them.", "values": {"host_band_gap_eV": 5.37, "stable_charges": [1, 0, -1], "transition_levels": [{"charges": "+1/0", "above_valence_band_eV": 4.7, "below_conduction_band_eV": 0.67}, {"charges": "0/-1", "above_valence_band_eV": 5.05, "below_conduction_band_eV": 0.31}]}, "structure": {"cell": {"a": 10.421}, "sites": [["Y", "24d", 0.2856, 0, 0.25], ["Sc", "8a", 0, 0, 0], ["O", "48e", 0.0921, 0.1357, 0.6277]], "relaxed_in": "r²SCAN", "starting_structure": "an ordered model of a disordered alloy, made by putting other elements into a structure from the Materials Project or the Crystallography Open Database and relaxing it with the learned potential PET-OMat"}, "ground_state": {"method": "r²SCAN", "program": "our DFT code", "energy_above_hull_meV_per_atom": 29, "magnetic_order": "none"}, "notes_on_the_results": {"notes": ["VASP then ran HSE06 on four of the defect's structures and on the perfect cell, with the atoms held. Those are the states that were stable in r²SCAN or might become so, and the hybrid hasn't tested any other charge. The valence-band top is the perfect cell's highest level, moved by r²SCAN's step from its k-point to the true top, and the gap of 5.4 eV is HSE06's by our DFT code.", "As the Fermi level rises through the gap, the defect's charge goes from +1 to 0, then −1. (+1/0) lies 4.70 eV above the valence-band top and 0.67 eV below the conduction-band bottom. (0/−1) lies 5.05 eV above the valence-band top and 0.31 eV below the conduction-band bottom.", "Counting from the valence-band top, the study from r²SCAN's energies, in the same gap, has (+1/0) at 4.46 eV; (0/−1) unsettled at 5.13 eV. That study's energy at a charge of 0 isn't plain r²SCAN's, whose self-interaction tends to spread a carrier. The trapped electron's energy is taken from its orbital, as calculated in the same structure without that carrier. Not all of that study's levels are settled.", "At a charge of +1, it has 1 Sc at 2.48 Å, 3 Y at 2.50 to 2.70 Å and 2 O at 2.80 Å, where O had 1 Sc at 2.17 Å, 3 Y at 2.25 to 2.29 Å and 1 O at 2.81 Å, and lies 0.3 Å off the site. At a charge of 0, with one unpaired electron and 70% of the atoms' spin on three Y, it has 1 Sc at 2.50 Å, 3 Y at 2.52 to 2.69 Å and 3 O at 2.80 to 3.05 Å, where O had 1 Sc at 2.17 Å, 3 Y at 2.25 to 2.29 Å and 2 O at 2.81 Å, and lies 0.3 Å off the site. At a charge of −1, it has 3 Y at 2.51 to 2.68 Å, 1 Sc at 2.51 Å and 3 O at 2.77 to 3.04 Å, where O had 1 Sc at 2.17 Å, 3 Y at 2.25 to 2.29 Å and 1 O at 2.81 Å, and lies 0.3 Å off the site.", "With self-interaction taken out, the study in r²SCAN traps an electron 0.91 eV from the conduction-band bottom, at a charge of 0. Methods can differ by half an eV or more on such a carrier, even on one structure.", "HSE06 often makes so wide a gap too narrow, by a few tenths of an eV or, in the widest, by over 2 eV, so levels may lie further from one edge or both than is given, and one just inside the true gap may be missed.", "The remaining notes are on the crystal's structure and ground state.", "The crystal lies 29 meV per atom above another structure of this formula, one built by analogy with a form of Ho₃ScO₆, in space group R-3."]}, "run_times": {"this_property": ["Our DFT code, r²SCAN single point (40 atoms, 3×3×3 k-mesh): 14 s on 4 vCPUs (Intel Xeon).", "Our DFT code, HSE06 single point with band energies (40 atoms, 2×2×2 k-mesh, bands at 1 k-point): 62 s on 16 vCPUs (AMD EPYC).", "Our DFT code, r²SCAN single point with band energies (40 atoms, 32 k-points, bands at 4 k-points): 19 s on 4 vCPUs (Intel Xeon).", "Our DFT code, r²SCAN DFPT Γ-point phonons, permittivity and Born charges with their ground state (40 atoms, 3×3×3 k-mesh, further k-points of its own for the field's response): 97 s on 16 vCPUs (AMD EPYC).", "pydefect, finite-size charge corrections, 19 runs: 2 to 4 s each on 4 vCPUs, summing to 48 s.", "Its runs, timed or not, include those on the perfect crystal, and the semilocal search for the defect's structures."]}}